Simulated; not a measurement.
{"formula": "Pd2PtPb", "space_group": "P4/mmm", "property": "relaxed structure and formation energy", "method": {"name": "r²SCAN", "program": "dft", "known_error": "On alloys and other crystals with few anions or none in our tests, it missed measured formation enthalpies by 0.05 eV per atom and volumes by 1.5% on average. Its competing phases and elements may have used any of our builds. Put on one zero, their energies agreed within 0.13 meV per atom in nine of ten, but about one magnetic run in fifty ended in another state."}, "notes": ["A learned potential took the relaxation's first steps, and DFT finished it. No distortion of lower symmetry was looked for, except any that an order of spins or orbitals brings, so the crystal may be unstable against one.", "The values with spin–orbit coupling rest on a further run, with no atom moved. All the others leave it out. In our tests on four compounds of Pb, formation energies lay 0.12 eV per atom below measured enthalpies on average without the coupling, and 0.03 below with it.", "The hull is built from a list of measured and predicted phases of these elements, in the same method. Most of those were relaxed by a learned potential and then loosely by DFT, which in a few left the potential's cell as it was.", "In our tests the cohesive energies of 22 transition metals missed by 0.4 eV per atom on average, and a compound carries its elements' errors in proportion.", "Without spin–orbit coupling, which lowers free atoms of Tl, Pb, Bi and Po, the cohesive energy is too high.", "The states at the Fermi level are averaged over about 0.1 eV.", "The formation energy is relative to fcc Pd (ferromagnetic in r²SCAN, unlike the real metal; the moments lower that metal by about 10 meV per Pd atom), fcc Pt and fcc Pb.", "Our list of phases has no other structure of this formula, so none was compared."], "structure": {"cell": {"a": 4.074, "c": 4.085}, "sites": [["Pd", "2e", 0, 0.5, 0.5], ["Pt", "1a", 0, 0, 0], ["Pb", "1c", 0.5, 0.5, 0]], "relaxed_in": "r²SCAN", "before_relaxation": {"source": "a calculated one from the Alexandria database", "space_group": "P4/mmm", "cell": {"a": 4.122, "c": 4.096}, "sites": [["Pd", "2e", 0, 0.5, 0.5], ["Pt", "1a", 0, 0, 0], ["Pb", "1c", 0.5, 0.5, 0]]}}, "values": {"formation_energy_eV_per_atom": -0.266, "energy_above_hull_meV_per_atom": 0, "cohesive_energy_eV_per_atom": 4.44, "band_gap_eV": 0.0, "states_at_fermi_level_per_eV_per_atom": 0.19, "unenhanced_sommerfeld_coefficient_mJ_per_K2_per_mol_of_atoms": 0.44, "density_g_per_cm3": 15.06, "volume_Å3_per_atom": 16.95, "magnetic_order": "none", "formation_energy_with_spin_orbit_eV_per_atom": -0.223, "band_gap_with_spin_orbit_eV": 0.0, "states_at_fermi_level_with_spin_orbit_per_eV_per_atom": 0.2, "dimensions_of_bonding": 3, "is_polar": false, "nearest_neighbours_Å": {"Pd–Pd": 2.88, "Pt–Pb": 2.88}, "neighbours": {"Pd": "4 Pd at 2.88 Å, 4 Pt at 2.88 Å and 4 Pb at 2.88 Å [cuboctahedron]", "Pt": "4 Pb at 2.88 Å and 8 Pd at 2.88 Å [cuboctahedron]", "Pb": "4 Pt at 2.88 Å and 8 Pd at 2.88 Å [cuboctahedron]"}, "lowest_mixture_of_other_formulas": [{"formula": "Pd5PtPb2", "space_group": "Pbam", "share_of_atoms": 0.8, "formation_energy_eV_per_atom": -0.294, "structure_is_from": "OQMD"}, {"formula": "Pt16Pb7", "space_group": "I-42m", "share_of_atoms": 0.164, "formation_energy_eV_per_atom": -0.188, "structure_is_by_analogy": true}, {"formula": "Pt", "share_of_atoms": 0.036}], "energy_above_that_mixture_meV_per_atom": 0}, "notes_on_the_results": {"notes": ["The relaxed crystal is itself among the listed phases, one from OQMD.", "No lower state came from starting with parallel spins.", "It has no gap, as the valence and conduction bands overlap, by at least 0.49 eV.", "With spin–orbit coupling it has no gap, as the valence and conduction bands overlap by at least 0.34 eV. Without it there is none, as they overlap by at least 0.49 eV. The two overlaps come from different k-points, so a change in them needn't all be the coupling's."]}, "run_times": {"relaxation_and_ground_state": ["The learned potential PET-MAD, first guess at the structure, which DFT may not use (4 atoms): 12 s on 4 vCPUs (Intel Xeon).", "r²SCAN single point, 4 runs (4 atoms): from 8 s (432 k-points, light settings) to 14 s (432 k-points, spin-polarised, light settings) on 4 vCPUs (Intel Xeon), summing to 40 s.", "r²SCAN relaxation (4 atoms, 588 k-points, 5 steps): 11 s on 4 vCPUs (Intel Xeon).", "r²SCAN relaxation (4 atoms, 3,136 k-points, 4 steps): 17 s on 16 vCPUs (Intel Xeon).", "r²SCAN single point with band energies, 3 runs (4 atoms, 640 k-points): from 5 s (bands at 18 k-points) to 23 s (bands at 283 k-points) on 4 vCPUs, summing to 34 s.", "r²SCAN single point with band energies (4 atoms, 640 k-points, bands at 915 k-points): 8 s on 16 vCPUs (Intel Xeon).", "r²SCAN single point with density of states (4 atoms, 2,000 k-points): 21 s on 4 vCPUs (Intel Xeon).", "r²SCAN+SOC single point with density of states (4 atoms, 2,000 k-points): 18 s on 16 vCPUs (Intel Xeon).", "r²SCAN+SOC single point with band energies (4 atoms, 2,000 k-points, bands at 14 k-points): 12 s on 16 vCPUs (Intel Xeon).", "Together these used 23 vCPU-minutes."]}}